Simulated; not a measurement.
{"formula": "Zn5Al3", "space_group": "Cmmm", "property": "surface energy and work function", "of": {"face": "(2 2 1)", "termination": "Zn5Al3, with Zn5Al3 at 2.27 Å beneath it as cut"}, "method": {"name": "r²SCAN on a slab", "program": "dft", "known_error": "In our r²SCAN tests, work functions were 0.2 eV too low on average and up to 0.7 (37 faces of 16 crystals), and five elements' mean surface energies within 21% of measurement; compounds' are untested."}, "notes": ["The surface stress is rough: in our test on one face of a metal, it went from 0.8 to 1.9 N/m with the mesh and the thickness.", "The cut breaks 26.3 Zn–Al (2.75 to 2.79 Å), 15.0 Zn–Zn (2.77 to 2.78 Å) and 3.8 Al–Al (2.80 Å) bonds per nm², for the two new faces together.", "The slab is bare and stoichiometric. A learned potential (PET-OMat) chose its cut and starting positions, from which r²SCAN relaxed it. A reconstruction may have been missed, and no other thickness was tried."], "values": {"surface_energy_J_per_m2": 0.66, "work_function_eV": 4.0, "tensile_surface_stress_averaged_over_directions_N_per_m": 2.4, "outer_atoms_move_out_from_slab_middle_A": {"Al": -0.03, "Zn": -0.01}}, "structure": {"cell": {"a": 7.838, "b": 7.854, "c": 3.925}, "sites": [["Zn", "2a", 0, 0, 0], ["Zn", "4e", 0.25, 0.25, 0], ["Zn", "4h", 0.2516, 0, 0.5], ["Al", "2b", 0.5, 0, 0], ["Al", "4j", 0, 0.2453, 0.5]], "relaxed_in": "r²SCAN", "starting_structure": "a calculated one from the Alexandria database", "slab": {"atoms": 40, "thickness_A": 11.3, "surface_cell": {"a": 5.55, "b": 9.61, "gamma": 89.9}}}, "ground_state": {"method": "r²SCAN", "program": "dft", "energy_above_hull_meV_per_atom": 42, "magnetic_order": "none"}, "run_times": {"this_property": ["The learned potential PET-OMat, first guess at the structure, which DFT may not use (8 atoms): 8 s on 4 vCPUs (AMD EPYC).", "The learned potential PET-OMat, screening and relaxations of candidate slabs, 3 runs (at most 112 atoms): from 19 s (1 face) to 4.3 min (12 faces) on 16 vCPUs, summing to 5.7 min.", "r²SCAN relaxation in a fixed cell, 5 runs (cell with vacuum): from 21 s (24 atoms, 50 k-points, 4 steps) to 49 s (40 atoms, 28 k-points, 4 steps) on 16 vCPUs, summing to 2.7 min.", "r²SCAN single point, 9 runs: from 8 s (8 atoms, 1,680 k-points) to 85 s (24 atoms, 140 k-points, cell with vacuum) on 16 vCPUs, summing to 5.6 min.", "Together these used 3.8 vCPU-hours.", "These runs were for 5 cuts of its faces together."]}}